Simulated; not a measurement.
{"step": "CH3CH2OH* → CH3CHOH* + H*", "covered_by": "Me-amd*, 5 in the cell, or 3.1 a nm²", "abbreviations": {"Me-amd": "N,N'-dimethylacetamidinate, C4H9N2"}, "face": "Ru(0001)", "about": "Part of a network of reactions for the thermal atomic layer deposition of Ru on itself. The slab was cut from the crystal at rev-vdW-DF2's lattice (a = 2.711, c = 4.276 Å), and is 6.4 Å thick, with its lowest 50% of atoms held. In rev-vdW-DF2's tests of this slab with Cl, CO and an adatom, a finer k-mesh than the energies' moved an energy of adsorption by up to 0.01 eV (0.5%), a wider cell (where the site was the same) by 0.01 eV (0.6%), and more held layers by 0.07 eV (3.3%), where the percentages are of those energies' mean size.", "method": "Plane-wave PAW DFT in our DFT code. rev-vdW-DF2 made the structures and vibrations, from starts that learned potentials proposed, and r²SCAN+rVV10, optB88-vdW and RPBE are single points on those structures. optB88-vdW is close kin to rev-vdW-DF2, so their agreement shows little. RPBE has no dispersion, so it binds large fragments too weakly, to the slab and to each other. A star marks what is adsorbed. Energies are electronic, with no zero-point energy unless they say so. PET-MAD ran with D3 dispersion. The slab is Ru100, with its lowest 50 atoms held, in a cell of 1.59 nm² by 25 Å, with a dipole correction. Its k-mesh is 2×2 shifted for structures and 3×3 shifted for energies, which are extrapolated from a Gaussian smearing of 0.2 eV. Each energy had a search for lower electronic states. rev-vdW-DF2's also tested for a magnet, and the other methods have spin only where it found one. In a bond or a structure the slab's atoms are marked (s) and the layer's (l), and z is from the slab's highest atom under the layer alone. Atoms count as bonded within 1.22 times the sum of their covalent radii plus 0.1 Å, and hollows of different stacking aren't told apart. Wavenumbers are with the slab held still, so by the reduced mass the stretch of a bond to one of its atoms is too low, by up to about half where that atom is much the lighter. The layer is held still too, so the stretch of a heavy atom's bond to one of its light atoms can be several times too low. The layer's copies are spectators, and whatever the equation names is added to them. Every structure has that same count, which stay whole on the slab but are arranged anew, and its energy is taken against the layer alone, as its own search arranged it, which needn't be the lowest way. What is added can squeeze the spectators into the rest of a small cell, which can cost more than on a wide face at this coverage. Only a metal atom that is added, bare or in a complex, may bond to spectators, and not if one of its ligands is their like. Any other bond to one counts as another species, and so as another step. Whether such a layer would form, or last at a process's temperature, isn't tested here. Each reactant and product is at its lowest found, in a cell of its own with the whole layer.", "the_layer_alone_in_rev-vdW-DF2": {"copies_by_their_bonds": {"N to 1 Ru (×2)": 3, "N to 1 Ru; N to 2 Ru": 2}}, "search": "The learned potential PET-MAD began 18 scans and 40 guesses with the bonds half made, tried tops in 112 further arrangements of the spectators, and refined the lowest. DFT tried 3 of its lowest paths, and a lower one may exist. Moves between sites, of the spectators too, are taken to be faster than the step.", "known_errors": ["Against 15 barriers of small molecules on Ru, Rh, Ir and NiAl, derived from measurements (three are those of functionals that match molecular beams, one of them RPBE), the mean absolute error was 0.41 eV (46% of the mean size) in rev-vdW-DF2, 0.50 (55%) in r²SCAN+rVV10, 0.35 (39%) in optB88-vdW and 0.16 (18%) in RPBE. On average rev-vdW-DF2 put the 7 from the gas 0.56 eV (77%) too low, the 5 splittings on the surface 0.29 eV (31%) too low and the 3 recombinations 0.28 eV (22%) too high. In rev-vdW-DF2, 29 differences between them of over 0.2 eV (0.87 on average) were 58% off, and 86% had the right sign. So rev-vdW-DF2 missed our pass mark (0.2 eV and 25%, with differences under 50% off and 85% right in sign). RPBE met it. Trends between faces are barely tested. No measured case had a halogen, a precursor or a large ligand, or was on Mo or a silicide.", "That check is of clean faces. Among spectators only two values were checked, water's binding among O on Ru and CO's barrier to burning among O on Rh (with 0.44 of a layer, against the measured 0.5), and the mean absolute error was 0.18 eV (20% of the mean size) in rev-vdW-DF2, 0.33 (37%) in r²SCAN+rVV10, 0.18 (21%) in optB88-vdW and 0.27 (30%) in RPBE. These are too few for a pass.", "A lower arrangement may exist. A fragment that is no step's reactant has seldom had such a start.", "Of 161 random states and tops on covered faces, a search twice as long from another seed found one lower by over 0.1 eV for 29 (18%), by 1.12 eV at most, and only a higher one for 25. It found one for 1 of the 2 that had none.", "In 14 random cases with no spin in the narrower cells, VASP's r²SCAN+rVV10 gave the saddles' heights over their two ends within 0.008 eV of this program's on average (1.0% of their mean size), and 0.04 eV at worst."], "outcome": "The top is a saddle that was converged on DFT's forces, with a negative curvature along its mode. DFT relaxations from its two sides gave the structures before and after it. Those could stop at 0.05 eV/Å, so either may be a shelf and no true minimum.", "top_above_the_reactants_eV": {"covered": {"rev-vdW-DF2": 1.06, "r²SCAN+rVV10": 1.0, "optB88-vdW": 1.18, "RPBE": 1.65, "range": "0.65 eV, 53% of their mean size (0.18 eV without RPBE)"}, "clean": {"rev-vdW-DF2": 0.63, "r²SCAN+rVV10": 0.63, "optB88-vdW": 0.75, "RPBE": 0.83}}, "top_above_the_free_molecule_eV": {"covered": {"rev-vdW-DF2": 0.61, "r²SCAN+rVV10": 0.41, "optB88-vdW": 0.65, "RPBE": 2.43, "range": "2.02 eV, 197% of their mean size (0.24 eV without RPBE)", "signs": "agree"}, "clean": {"rev-vdW-DF2": -0.2, "r²SCAN+rVV10": -0.39, "optB88-vdW": -0.12, "RPBE": 0.8}}, "top_above_the_products_eV": {"covered": {"rev-vdW-DF2": 0.7, "r²SCAN+rVV10": 0.77, "optB88-vdW": 0.74, "RPBE": 0.54, "range": "0.23 eV, 33% of their mean size (0.07 eV without RPBE)"}, "clean": {"rev-vdW-DF2": 0.86, "r²SCAN+rVV10": 0.94, "optB88-vdW": 0.82, "RPBE": 0.73}}, "reaction_energy_eV": {"covered": {"rev-vdW-DF2": 0.36, "r²SCAN+rVV10": 0.23, "optB88-vdW": 0.44, "RPBE": 1.11, "range": "0.88 eV, 164% of their mean size (0.21 eV without RPBE)", "signs": "agree"}, "clean": {"rev-vdW-DF2": -0.22, "r²SCAN+rVV10": -0.31, "optB88-vdW": -0.07, "RPBE": 0.09}}, "rise_of_the_top_from_the_clean_face_eV": {"rev-vdW-DF2": 0.81, "r²SCAN+rVV10": 0.8, "optB88-vdW": 0.77, "RPBE": 1.63, "range": "0.86 eV, 86% of their mean size (0.04 eV without RPBE)", "signs": "agree"}, "rates": {"about": "By transition-state theory, at kT/h over the highest in free energy of the top and the two sides, with no tunnelling, diffusion or count of equivalent paths. Where two fragments meet, a constant is per site, and is to be multiplied by both coverages. The adsorbate's atoms vibrate harmonically on a rigid slab, with imaginary modes and those under 50 cm⁻¹ raised to that, which understates the entropy of what is loosely bound. They leave out the layer's own vibrations and the entropy of its arrangements.", "°C": [200, 300, 400], "forward": {"rev-vdW-DF2_zero_point_change_to_the_top_eV": -0.18, "rev-vdW-DF2_prefactor_over_the_top_at_300_°C_per_s": "5.0e+11", "log10_rate_constant_per_s": {"rev-vdW-DF2": [2.3, 4.0, 5.2], "r²SCAN+rVV10": [2.9, 4.5, 5.6], "optB88-vdW": [1.0, 2.9, 4.3], "RPBE": [-4.1, -1.3, 0.7], "range": [7.0, 5.8, 4.9], "range_without_RPBE": [1.9, 1.6, 1.3]}}, "backward": {"rev-vdW-DF2_zero_point_change_to_the_top_eV": -0.02, "rev-vdW-DF2_prefactor_over_the_top_at_300_°C_per_s": "4.3e+13", "log10_rate_constant_per_s": {"rev-vdW-DF2": [6.4, 7.7, 8.7], "r²SCAN+rVV10": [5.6, 7.1, 8.2], "optB88-vdW": [5.9, 7.4, 8.4], "RPBE": [8.0, 9.1, 9.8], "range": [2.4, 2.0, 1.6], "range_without_RPBE": [0.8, 0.6, 0.5]}}, "from_the_gas": {"about": "Of an ideal gas that is trapped at every collision, and then either leaves or takes this step, on 15 sites a nm². It assumes a free way to where the path begins, which may be a ready hole in the layer, so the real chance may be orders of magnitude lower.", "collisions_per_site_and_s_at_10_Pa": [12000.0, 11000.0, 10000.0], "log10_chance_per_collision_if_the_way_in_is_free": {"rev-vdW-DF2": [-9.7, -8.7, -7.9], "r²SCAN+rVV10": [-7.6, -7.0, -6.5], "optB88-vdW": [-10.1, -9.0, -8.2], "RPBE": [-29.1, -24.7, -21.6], "range": [21.5, 17.7, 15.1], "range_without_RPBE": [2.5, 2.0, 1.7]}}}, "in_rev-vdW-DF2": {"apart": {"CH3CH2OH*": "no bond to the slab", "CH3CHOH*": "C to 1 Ru; O to 1 Ru", "H*": "H to 3 Ru"}, "along_the_path": {"before": {"eV_against_the_top_on_the_structures_mesh": -1.06, "parting_C5–H7_Å": 1.1, "bonded": "no bond to the slab"}, "top": {"eV_against_the_top_on_the_structures_mesh": 0.0, "parting_C5–H7_Å": 1.54, "bonded": "C to 1 Ru; H to 1 Ru"}, "after": {"eV_against_the_top_on_the_structures_mesh": -0.74, "parting_C5–H7_Å": 2.56, "bonded": "C to 1 Ru; H to 3 Ru; O to 1 Ru"}}, "at_the_top": {"bonds_to_the_slab_Å": {"C5–Ru(s)": [2.33], "H7–Ru(s)": [1.7]}, "own_bonds_Å": {"C1–H2": 1.1, "C1–H3": 1.1, "C1–H4": 1.11, "C1–C5": 1.51, "C5–H6": 1.09, "C5–O8": 1.44, "O8–H9": 1.0}, "bader_charge_e": -0.26, "bader_charges_e": {"C1": 0.04, "H2": -0.01, "H3": 0.01, "H4": -0.02, "C5": 0.3, "H6": 0.04, "H7": -0.06, "O8": -1.06, "H9": 0.51}, "work_function_eV": {"the_layer_alone": 2.63, "with_it": 2.56}, "wavenumbers_cm-1": "952i 88 118 147 193 230 245 394 437 536 620 811 893 1017 1024 1073 1210 1295 1339 1416 1435 1722 2904 2985 3031 3065 3070", "to_the_nearest_spectators_Å": ["H2–H(l) 1.95", "H3–H(l) 2.20", "H2–H(l) 2.27"], "structure_Å": "C1 0.00 0.00 3.52; H2 1.06 -0.28 3.65; H3 -0.60 -0.92 3.50; H4 -0.30 0.60 4.40; C5 -0.24 0.79 2.25; H6 -1.30 1.01 2.15; H7 0.67 -0.07 1.36; O8 0.49 2.04 2.32; H9 -0.11 2.75 1.95; Ru(s) -0.39 0.09 0.04; H(l) 2.18 -1.84 3.39; H(l) -0.54 -2.72 2.24; H(l) 2.63 1.36 3.58"}}, "notes": ["CH3CH2OH* is bound differently on the clean face (O to 1 Ru), so the two faces' values are of unlike states.", "Some of the clean face's values are from a cell of another width.", "In RPBE the reactant lies above the free molecule at this structure, so barriers and rates from that state mean little there."], "run_times": ["a search for a fragment's layers with the learned potential PET-MAD (220 atoms): 5,787 s on 16 vCPUs (AMD EPYC).", "anneals by molecular dynamics, and relaxations with a learned potential, and not DFT (175 atoms): 136 s on one shared H100.", "relaxations with a learned potential, and not DFT (175 atoms): 3 s on one shared H100.", "rev-vdW-DF2 relaxation of a slab in our DFT code, 4 runs (175 atoms): 212 to 501 s each on 16 vCPUs (AMD EPYC).", "rev-vdW-DF2 single point on a slab in our DFT code, with a search for lower electronic states, 3 runs (175 to 184 atoms): 58 to 1,460 s each on 16 vCPUs (AMD EPYC).", "a search for a fragment's poses with the learned potential PET-MAD (109 atoms): 677 s on 16 vCPUs (AMD EPYC).", "a search for a step's saddles with the learned potential PET-MAD, 2 runs (109 to 184 atoms): 2,238 to 4,558 s each on 16 vCPUs (Intel Xeon).", "a search for a fragment's poses among spectators with the learned potential PET-MAD (184 atoms): 1,736 s on 16 vCPUs (Intel Xeon).", "rev-vdW-DF2 search for a saddle and its ends in our DFT code, with the learned potential PET-MAD choosing the steps (184 atoms): 2,163 s on 16 vCPUs (AMD EPYC).", "r²SCAN+rVV10 single point on a slab in our DFT code, with a search for lower electronic states, 2 runs (175 to 184 atoms): 311 to 556 s each on 16 vCPUs (AMD EPYC, Intel Xeon).", "optB88-vdW single point on a slab in our DFT code, with a search for lower electronic states, 2 runs (175 to 184 atoms): 117 to 181 s each on 16 vCPUs (AMD EPYC).", "RPBE single point on a slab in our DFT code, with a search for lower electronic states, 2 runs (175 to 184 atoms): 86 to 102 s each on 16 vCPUs (AMD EPYC).", "rev-vdW-DF2 force constants of an adsorbate by finite differences in our DFT code, 2 runs (184 atoms): 881 to 1,225 s each on 16 vCPUs (AMD EPYC)."]}